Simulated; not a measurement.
{"formula": "PuOs2", "space_group": "P6_3/mmc", "property": "orbital make-up of the electronic states", "method": {"name": "r²SCAN, with Löwdin's projections of the states", "program": "our DFT code", "known_error": "In our tests on 61 crystals, our DFT code and VASP agreed within 0.05 eV on a centre and 1 point on a share nine times in ten, but another choice of orbitals often changes a share by 10 to 60% of itself, and typically moves a centre by 0.1 eV, or by 0.3 for an early metal's d and 0.7 for a metal's p."}, "notes": ["Our DFT code projects the states on free atoms' orbitals, made orthogonal by Löwdin's method, and our own script averages over energy, so counts and shares are approximate.", "A shell's centre is the mean energy of the middle 80% of its filled states, over all its element's atoms, and its marks are the means around their 10% and 90% points. Its count includes its share of the bonds, so a formally empty shell has one too.", "Energies are from the Fermi level, and states are counted down to −12 eV, or −17 for Pu 6d. A shell may have gaps between its marks, so its centre is a mean and needn't be a level. Weight in a distant band can pull a mark far out, and the centre too.", "In reality the 5f states of Pu are much changed by spin–orbit coupling and by correlation, which are left out, so their figures are only a rough guide.", "Densities of states are of both spins, and are converged to about 5%, except beside narrow peaks and in dips. Those at the Fermi level are averaged over about 0.1 eV, so beside a steep edge they take in its tail.", "The rest of the states lies in shells that aren't named, such as most elements' outer s, or in no orbital, as between the atoms. Most metals' empty p shells aren't projected on, so their neighbours' counts and shares take in part of that weight.", "The d shell of Pu is wide enough to take in part of the neighbours' states, so its weight in the filled states and at the Fermi level can be too high.", "These states are calculated without spin–orbit coupling, which would split Os 5d.", "The remaining notes are on the crystal's structure and ground state.", "A partly filled 5f shell has several states in r²SCAN, and a calculation can end in one that is up to 0.1 eV per atom above the lowest, with another gap and another ranking of the magnetic orders. In our tests, r²SCAN's volumes for metals with moments on plutonium ran from 6% too small to 10% too large.", "The ground state's moments on plutonium are the spins alone, without the orbital moments that spin–orbit coupling brings. The real moments on plutonium, and their order, may be quite different, and in many such metals they vanish.", "DFT can miss strong correlation in the 5f bands of plutonium, so the real states at the Fermi level may be quite different.", "r²SCAN can give a metal moments that are too large, or that the real one lacks, and can choose the wrong order."], "structure": {"cell": {"a": 5.329, "c": 8.773}, "sites": [["Pu", "4f", "1/3", "2/3", 0.0688], ["Os", "2a", 0, 0, 0], ["Os", "6h", 0.8295, 0.659, 0.25]], "relaxed_in": "r²SCAN", "starting_structure": "a calculated one from the Materials Project"}, "values": {"filled_shells": {"Pu 6d": {"electrons_per_atom": 2.6, "centre_eV": -3.16, "lower_mark_eV": -5.8, "upper_mark_eV": -0.8}, "Pu 5f": {"electrons_per_atom": 5.2, "centre_eV": -1.35, "lower_mark_eV": -2.6, "upper_mark_eV": -0.4}, "Os 5d": {"electrons_per_atom": 6.8, "centre_eV": -3.03, "lower_mark_eV": -5.3, "upper_mark_eV": -0.8}}, "states_at_the_fermi_level_per_eV_per_atom": 1.23, "mean_states_per_eV_per_atom_in_ranges_from_the_fermi_level": {"−1.5 to 0 eV": 1.55, "−0.3 to 0 eV": 0.98, "0 to 0.3 eV": 1.55, "0 to 1.5 eV": 1.2}, "shares_at_the_fermi_level_percent": {"Pu 5f": 45, "Os 5d": 42, "Pu 6d": 9, "the rest": 5}, "states_at_the_fermi_level_per_eV_per_atom_of_its_element": {"Pu 6d": 0.33, "Pu 5f": 1.64, "Os 5d": 0.77}}, "ground_state": {"method": "r²SCAN", "program": "our DFT code", "energy_above_hull_meV_per_atom": 0, "magnetic_order": "ferrimagnetic"}, "notes_on_the_results": {"notes": ["Within 1.5 eV of the Fermi level the density of states, per eV and atom and averaged over about 0.1 eV, is highest (2.06) at −1.20 eV. Within 1.5 eV of the Fermi level it is lowest (0.60) at +1.30 eV."]}, "run_times": {"this_property": ["Our DFT code, r²SCAN single point with density of states (12 atoms, 256 k-points, 1,568-point k-mesh for the density of states, spin-polarised): 84 s on 16 vCPUs (AMD EPYC)."]}}